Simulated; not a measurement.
{"formula": "NbNiAl", "space_group": "I4mm", "property": "relaxed structure and formation energy", "method": {"name": "r²SCAN", "program": "dft", "known_error": "On alloys and other crystals with few anions or none in our tests, it missed measured formation enthalpies by 0.05 eV per atom and volumes by 1.5% on average. Its competing phases and elements may have used any of our builds. Put on one zero, their energies agreed within 0.13 meV per atom in nine of ten, but about one magnetic run in fifty ended in another state."}, "notes": ["A learned potential took the relaxation's first steps, and DFT finished it. No distortion of lower symmetry was looked for, except any that an order of spins or orbitals brings, so the crystal may be unstable against one.", "The hull is built from a list of measured and predicted phases of these elements, in the same method. Most of those were relaxed by a learned potential and then loosely by DFT, which in a few left the potential's cell as it was.", "In our tests the cohesive energies of 22 transition metals missed by 0.4 eV per atom on average, and a compound carries its elements' errors in proportion.", "The states at the Fermi level are averaged over about 0.1 eV.", "The formation energy is relative to bcc Nb, ferromagnetic fcc Ni and fcc Al."], "values": {"formation_energy_eV_per_atom": -0.446, "energy_above_hull_meV_per_atom": 51, "cohesive_energy_eV_per_atom": 5.34, "band_gap_eV": 0.0, "states_at_fermi_level_per_eV_per_atom": 0.54, "unenhanced_sommerfeld_coefficient_mJ_per_K2_per_mol_of_atoms": 1.26, "density_g_per_cm3": 7.05, "volume_Å3_per_atom": 14.02, "magnetic_order": "none", "dimensions_of_bonding": 3, "is_polar": true, "nearest_neighbours_Å": {"Ni–Al": 2.44, "Nb–Ni": 2.73}, "neighbours": {"Nb": "4 Ni at 2.73 Å, 4 Nb at 2.82 Å and 4 Al at 2.83 Å [cuboctahedron]", "Ni": "4 Al at 2.44 Å, 4 Nb at 2.73 Å and 4 Ni at 2.82 Å [distorted cuboctahedron]", "Al": "4 Ni at 2.44 Å, 4 Al at 2.82 Å and 4 Nb at 2.83 Å [cuboctahedron]"}, "lowest_mixture_of_other_formulas": [{"formula": "Ni2NbAl", "space_group": "P6_3/mmc", "share_of_atoms": 0.444, "formation_energy_eV_per_atom": -0.47, "structure_is_from": "Alexandria"}, {"formula": "Nb2NiAl3", "space_group": "P6_3/mmc", "share_of_atoms": 0.444, "formation_energy_eV_per_atom": -0.578, "structure_is_from": "OQMD"}, {"formula": "Nb2Ni", "space_group": "I4/mcm", "share_of_atoms": 0.111, "formation_energy_eV_per_atom": -0.169, "structure_is_by_analogy": true}], "energy_above_that_mixture_meV_per_atom": 38}, "structure": {"cell": {"a": 2.822, "c": 10.562}, "sites": [["Nb", "2a", 0, 0, 0], ["Ni", "2a", 0, 0, 0.3235], ["Al", "2a", 0, 0, 0.6905]], "relaxed_in": "r²SCAN", "before_relaxation": {"source": "a calculated one from the Alexandria database", "space_group": "I4mm", "cell": {"a": 2.854, "c": 10.576}, "sites": [["Nb", "2a", 0, 0, 0], ["Ni", "2a", 0, 0, 0.3238], ["Al", "2a", 0, 0, 0.6901]]}}, "notes_on_the_results": {"notes": ["The crystal lies 51 meV per atom above another structure of this formula, one from Alexandria in space group Imma. That structure has a formation energy of −0.497 eV per atom and 14.0 Å³ per atom, and is listed with 6 atoms in its primitive cell. On its own mesh of k-points, that structure's gap is zero in r²SCAN.", "No lower state came from starting with parallel or opposed spins."]}, "run_times": {"relaxation_and_ground_state": ["The learned potential PET-OMat, first guess at the structure, which DFT may not use (3 atoms): 9 s on 4 vCPUs (AMD EPYC).", "r²SCAN single point, 8 runs: from 5 s (3 atoms, 800 k-points, light settings) to 28 s (6 atoms, 400 k-points, spin-polarised, light settings) on 4 vCPUs (Intel Xeon), summing to 96 s.", "r²SCAN relaxation (3 atoms, 972 k-points, 7 steps): 16 s on 4 vCPUs (Intel Xeon).", "r²SCAN relaxation (3 atoms, 6,561 k-points, 4 steps): 15 s on 16 vCPUs (Intel Xeon).", "r²SCAN single point with band energies (3 atoms, 1,125 k-points, bands at 544 k-points): 14 s on 4 vCPUs (Intel Xeon).", "Together these used 13 vCPU-minutes."]}}